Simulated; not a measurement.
{"formula": "K6SI2Cl2", "space_group": "C2/m", "property": "band gap", "method": {"name": "HSE06, without phonons or spin–orbit coupling, but for the values that name the coupling", "program": "dft", "known_error": "In our tests on 150 semiconductors to which it gave 1 to 4 eV, HSE06 missed the measured gap by 0.3 eV on average, and was up to about 1 eV too narrow in ionic ones."}, "notes": ["The change that spin–orbit coupling makes to the gap is from HSE06 made self-consistent with it."], "structure": {"cell": {"a": 8.011, "b": 13.765, "c": 8.422, "beta": 109.24}, "sites": [["K", "4i", 0.2391, 0, 0.7908], ["K", "8j", 0.2223, 0.1674, 0.2006], ["S", "2a", 0, 0, 0], ["I", "4h", 0, 0.1747, 0.5], ["Cl", "4g", 0, 0.34, 0]], "relaxed_in": "r²SCAN+rVV10", "starting_structure": "a calculated one from the Alexandria database"}, "values": {"band_gap_eV": 2.98, "gap_type": "direct", "valence_top_at": "Γ", "conduction_bottom_at": "Γ", "least_direct_gap_eV": 2.98, "band_gap_with_spin_orbit_eV": 2.97, "least_direct_gap_with_spin_orbit_eV": 2.97}, "ground_state": {"method": "r²SCAN+rVV10", "program": "dft", "energy_above_hull_meV_per_atom": 59, "band_gap_eV": 2.27, "band_gap_with_spin_orbit_eV": 2.25, "magnetic_order": "none"}, "run_times": {"this_property": ["HSE06 single point with band energies (11 atoms, 3×3×3 k-mesh, bands at 5 k-points): 27 s on 16 vCPUs (Intel Xeon).", "HSE06 single point (11 atoms, 8 k-points): 8 s on 16 vCPUs (Intel Xeon).", "HSE06+SOC single point (11 atoms, 8 k-points): 38 s on 16 vCPUs (Intel Xeon).", "Together these used 19 vCPU-minutes."]}}